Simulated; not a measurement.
{"formula": "Li2Nb4O11", "space_group": "C2/m", "property": "refractive index and optical absorption", "method": {"name": "r²SCAN+rVV10 by independent particles, moved to HSE06's gap, without excitons, local fields, phonons or spin–orbit coupling", "program": "dft", "known_error": "In our tests on 54 crystals with direct gaps over 1.2 eV, it missed the refractive index measured below the gap by 3% on average, while Abbe numbers were about a quarter too high, and absorption near the edge was often only half the measured."}, "notes": ["Local fields would lower the index and the absorption most for light polarised perpendicular to its layers. In our tests on four layered semiconductors, that index less the one within the layers was 0.2 to 0.6 too high, so a large birefringence may be half the real one, and a small one many times too small or of the wrong sign.", "The onsets share the error of HSE06's gap. In our tests on 35 oxides of early transition metals to which it gave over 4 eV, HSE06's gap was always wider than the measured one, mostly an edge of absorption, by 1.0 eV on average.", "Coordinates of k are in the reciprocal axes of the conventional cell.", "The remaining notes are on the crystal's structure and ground state.", "In a wide-gap oxide of Ti, V, Nb, Ta, Mo or W, the gap in r²SCAN+rVV10 is typically 0 to 15% below the measured edge of absorption, by our tests."], "values": {"refractive_index_at_long_wavelengths": 2.02, "electronic_permittivity": 4.09, "refractive_index_at_589_nm": 2.07, "refractive_index_at_589_nm_by_polarisation": {"along b": 2.01, "at 17° from c": 2.08, "at 51° from a": 2.13}, "birefringence_at_long_wavelengths": 0.114, "birefringence_at_589_nm": 0.124, "abbe_number": 29, "onset_of_direct_absorption_at_1_per_μm_eV": 4.33, "onset_above_band_gap_eV": 0.14, "onset_of_direct_absorption_at_10_per_μm_eV": 5.09, "direct_absorption_at_589_nm_per_μm": 0, "efficiency_of_an_ideal_solar_cell_0.5_μm_thick_by_direct_absorption_percent": 0.0}, "structure": {"cell": {"a": 15.499, "b": 3.735, "c": 9.365, "beta": 124.78}, "sites": [["Li", "4i", 0.0991, 0, 0.7317], ["Nb", "4i", 0.1509, 0, 0.1342], ["Nb", "4i", 0.3667, 0, 0.57], ["O", "2a", 0, 0, 0], ["O", "4i", 0.1688, 0, 0.4166], ["O", "4i", 0.1685, 0, 0.9676], ["O", "4i", 0.3127, 0, 0.3338], ["O", "4i", 0.348, 0, 0.788], ["O", "4i", 0.4966, 0, 0.3301]], "relaxed_in": "r²SCAN+rVV10", "starting_structure": "a calculated one from the Materials Project"}, "ground_state": {"method": "r²SCAN+rVV10", "program": "dft", "energy_above_hull_meV_per_atom": 111, "magnetic_order": "none"}, "notes_on_the_results": {"notes": ["Every transition is moved up by 1.05 eV, which makes the least direct gap 4.19 eV, as in HSE06. That is also its band gap.", "The transition across r²SCAN+rVV10's least direct gap, at the zone-boundary point k = (0, 0, 0.5), is weak: its Kane energy 2|p|²/m is 0.12 eV, as a mean over polarisations. The first transition at that point whose mean Kane energy is 1 eV or more lies 1.22 eV higher.", "Some polarisation reaches 1 per μm at 4.23 eV, and at 5.24 eV all of them do, a spread of 1.02 eV. The first polarisation lies along b and the last at 15° from c, 90° apart.", "Up to 11 eV, the mean ε₂, smoothed, has peaks of 5.1 at 6.7 eV, 5.3 at 7.8 eV and 5.2 at 9.9 eV.", "The remaining notes are on the crystal's structure and ground state.", "Another structure of this formula, one from the Materials Project in space group C2/c, lies 56 meV per atom below the crystal."]}, "run_times": {"this_property": ["HSE06 single point with band energies (17 atoms, 24 k-points, bands at 1 k-point): 18 s on 16 vCPUs (AMD EPYC).", "r²SCAN+rVV10 single point with independent-particle optics, 2 runs (17 atoms, 81 k-points): 41 s (1 k-point for the optics, 47 empty bands) and 7.1 min (70 empty bands) on 4 vCPUs (AMD EPYC).", "Together these used 36 vCPU-minutes."]}}